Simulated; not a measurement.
{"material": "amorphous SiO₂/largely crystalline HfO₂ with an oxide layer of 50% Ag and 50% Dy", "family": "dipole layers between amorphous silica and largely crystalline hafnia", "design": {"dopant": "Ag", "codopant": "Dy", "share": 50}, "added_cations_1e14_per_cm2": {"Ag": 3.63, "Dy": 3.63}, "method": "Learned potentials made this structure. NEP89 quenched the two films, and PET-MAD relaxed them, and then, with every mass set to 25 u, melted the middle of the stack at 5000 K, held it at 3200 K for 4.5 ps, cooled it to 1400 K in 9 ps and then to 100 K, and relaxed it. r²SCAN in our DFT code at 500 eV (PAW, Γ point, dipole correction) then relaxed it for up to 12 steps, towards 0.12 eV/Å. Atoms tagged 0 stayed where the potentials put them, and those tagged 2 moved as one body. The undoped stacks' and crystalline oxides' values were calculated beforehand in our DFT code, with the same PAW files. A threshold shift is the vacuum step of a blank, which is the same stack with a layer of HfO₂, less this stack's. The learned potential is poor for open 4f shells, so it melted Y in place of Dy, and only the DFT relaxation tells the two apart. There Dy is trivalent, with its 4f electrons held in the core, so their levels are left out of the gap.", "check_against_measurements": "This method missed its check: for six elements, differences between mean shifts were 0.32 V off, where 0.25 was allowed and predicting no change gives 0.44. That supports a large change's direction, and not its size. The other quantities are unchecked. No measured shift was compared for Ag. Measured with Dy alone, in other stacks: about −0.25 V from a 1 nm cap, of which an unknown share reached the interface (Van Elshocht et al., Journal of Vacuum Science and Technology B 27, 209, 2009).", "limits": "There is no silicon channel, gate metal or fixed charge, and the layer was put at the interface by hand. The potentials have no explicit long-range electrostatics. PET-MAD's energies favour large dipoles more than r²SCAN's do, so it probably exaggerates differences between layers. The slab's free faces can set its gap. The melt's height is fixed by an assumed volume for each oxide, which the added thickness mostly repeats.", "note": "This is one small glass. Its step scatters from glass to glass by 0.6 to 1.2 V, depending on the layer, so only the mean of many is a prediction. A state's shares are as our DFT code divides it among the atoms, and another division would give other shares.", "caution": "Some of these results are doubtful; see the notes after them.", "zero_of_the_shifts": "The blank only adds HfO₂ to HfO₂, which should shift nothing, yet its vacuum step lies 0.26 ± 0.05 V from that of the stack with no layer, for an unknown cause. So the zero of these shifts is unsure by about that much, and those from the blank were mostly more negative than the measured ones.", "threshold_shift_of_all_cells_V": {"mean": -0.834, "standard_error": 0.084, "cells": 120, "mean_from_the_stack_with_no_layer": -0.566}, "r2SCAN": {"vacuum_step_hafnia_less_silica_eV": -1.225, "slab_gap_eV": 3.046, "highest_filled_state_shares": {"Si": 0.02, "O": 0.35, "Hf": 0.01, "Ag": 0.62, "Dy": 0.0}, "lowest_empty_state_shares": {"Si": 0.04, "O": 0.51, "Hf": 0.08, "Ag": 0.34, "Dy": 0.03}, "threshold_shift_V": -0.168, "largest_force_left_eV_per_angstrom": 0.082, "dopants": {"Ag": {"effective_coordination_number": 2.85, "oxygen_bond_angstrom": 2.281, "share_of_its_oxygens_on_Si": 0.67, "share_of_its_oxygens_on_Hf": 0.56}, "Dy": {"effective_coordination_number": 4.83, "oxygen_bond_angstrom": 2.239, "share_of_its_oxygens_on_Si": 0.47, "share_of_its_oxygens_on_Hf": 0.59}}, "Si_O_Si_bridges": 41, "oxygens_on_one_Si": 14, "O_O_bonds": 0}, "structure_from_the_learned_potentials": {"cell_angstrom": [10.5, 10.5, 29.0], "elements": "Si O O O O O O O O O Si Si O Si O O O O O Si O O Si Si Si O O Si O O O O O Si Si Si Si O O O Si O Si O O Si O Si O O O O O O O Si Si O O Si O Si Si O O Si O O O O O Si Hf Hf O Hf Hf O O O Hf O Hf O O O O O O O O O O O Hf Hf O O O O O O O O O O O Hf O O O Hf O Hf Hf O Hf O O Hf O Hf Hf O O Hf O O Hf O O Hf Hf O Hf O O O Hf O Hf O O Hf Ag Dy O O O Ag O Dy O O O Ag Dy Ag O Dy", "tags": "0100100000001111101000011001101000111101010101101010101100100110000111101112121222122222222111221122211212211212121112121222111221112121111212211111111111111111", "positions_angstrom": [[1.001, 0.464, 6.282], [0.857, 9.777, 10.274], [0.733, 9.462, 5.656], [10.414, 1.648, 5.941], [3.005, 9.487, 11.974], [9.079, 9.995, 8.619], [3.467, 5.588, 7.494], [7.79, 6.24, 5.294], [2.524, 7.428, 5.669], [0.857, 7.606, 7.607], [3.625, 1.691, 6.746], [9.263, 5.832, 5.877], [8.948, 5.446, 14.18], [4.633, 9.554, 11.762], [8.229, 9.365, 13.726], [9.79, 4.876, 11.763], [7.869, 6.651, 11.399], [1.061, 4.887, 7.844], [0.732, 0.078, 12.657], [0.24, 6.236, 8.237], [2.949, 3.075, 7.232], [9.174, 3.035, 7.974], [0.988, 7.881, 6.005], [9.005, 5.699, 10.628], [3.504, 2.697, 10.714], [4.939, 6.402, 5.346], [7.831, 2.153, 5.916], [8.879, 1.696, 11.141], [10.226, 6.454, 9.782], [4.55, 7.909, 7.426], [4.81, 2.019, 10.011], [6.599, 3.22, 7.974], [0.977, 0.293, 7.888], [2.572, 4.368, 8.107], [0.869, 8.852, 15.943], [10.493, 0.175, 9.172], [10.232, 5.624, 13.163], [7.513, 8.828, 10.386], [10.41, 6.859, 5.284], [5.504, 8.142, 12.006], [3.802, 6.824, 6.461], [7.76, 2.408, 10.201], [9.294, 2.764, 6.35], [8.119, 4.84, 9.605], [5.089, 1.95, 6.078], [6.604, 7.593, 10.936], [2.875, 3.856, 9.673], [7.906, 3.385, 8.951], [10.154, 1.493, 10.091], [3.947, 0.714, 7.979], [7.453, 7.445, 16.029], [9.305, 6.053, 7.501], [8.327, 0.247, 11.53], [6.349, 5.993, 7.456], [5.866, 2.81, 14.248], [4.491, 3.605, 13.697], [7.565, 9.588, 8.95], [6.233, 4.165, 5.519], [10.467, 7.17, 12.817], [6.339, 5.727, 5.849], [6.504, 0.295, 8.724], [4.99, 0.621, 9.211], [1.817, 0.015, 11.478], [2.498, 0.951, 5.834], [7.126, 8.416, 7.931], [6.422, 2.822, 6.387], [9.533, 4.225, 5.624], [8.823, 2.39, 12.6], [5.73, 6.998, 9.721], [4.636, 5.213, 13.8], [4.685, 9.847, 10.154], [5.906, 7.376, 8.161], [1.861, 2.699, 19.676], [6.728, 5.648, 18.586], [10.309, 10.102, 15.632], [8.81, 7.082, 23.287], [5.385, 8.522, 19.5], [1.806, 8.336, 21.703], [3.584, 1.766, 19.792], [1.81, 0.361, 21.897], [3.559, 9.748, 22.186], [5.309, 8.336, 21.705], [8.413, 9.165, 15.644], [0.062, 5.932, 23.71], [3.559, 3.125, 23.658], [8.809, 5.609, 21.901], [0.059, 8.372, 23.659], [5.308, 3.085, 21.701], [7.055, 3.124, 23.657], [7.059, 8.374, 23.662], [3.56, 0.685, 23.711], [1.36, 9.113, 17.498], [7.052, 7.258, 19.748], [1.894, 6.684, 18.927], [3.56, 4.497, 22.186], [0.059, 9.746, 22.189], [5.188, 4.289, 17.851], [3.554, 9.31, 19.978], [0.06, 3.123, 23.656], [7.058, 0.684, 23.716], [1.81, 3.086, 21.701], [7.109, 9.801, 19.946], [0.216, 4.204, 20.034], [3.56, 5.934, 23.714], [0.983, 4.884, 13.9], [8.808, 8.336, 21.705], [5.311, 0.36, 21.897], [1.736, 4.077, 15.563], [2.9, 5.604, 16.274], [5.308, 5.611, 21.898], [8.721, 9.565, 17.83], [7.059, 9.747, 22.191], [3.276, 3.069, 14.673], [1.811, 7.081, 23.285], [5.089, 2.99, 19.62], [5.62, 9.419, 17.809], [7.027, 0.291, 17.961], [8.808, 0.36, 21.902], [0.924, 2.271, 15.867], [5.31, 1.832, 23.285], [4.91, 6.775, 18.569], [8.809, 1.832, 23.286], [5.309, 7.082, 23.287], [7.058, 5.935, 23.711], [3.603, 4.396, 20.012], [1.785, 8.669, 19.374], [7.177, 0.28, 15.802], [0.06, 0.684, 23.712], [1.81, 1.833, 23.284], [9.229, 6.629, 18.526], [0.011, 9.193, 20.055], [0.348, 5.405, 18.551], [7.058, 4.498, 22.186], [0.816, 1.235, 19.076], [0.06, 4.497, 22.186], [5.77, 1.815, 18.14], [6.814, 4.318, 19.975], [10.492, 4.89, 16.662], [8.722, 8.399, 19.52], [1.812, 5.611, 21.894], [8.956, 6.036, 16.004], [3.555, 8.375, 23.656], [8.808, 3.086, 21.702], [3.479, 5.415, 18.11], [2.423, 0.606, 14.482], [6.598, 2.979, 16.432], [5.277, 0.172, 12.686], [10.17, 7.693, 15.913], [4.016, 3.274, 12.132], [10.386, 2.116, 14.001], [2.071, 8.774, 14.926], [9.675, 9.038, 12.154], [1.952, 3.945, 18.01], [2.438, 1.45, 10.971], [8.281, 1.931, 17.457], [5.995, 6.42, 14.822], [7.128, 0.873, 13.418], [3.132, 6.959, 14.211], [7.634, 4.831, 16.976], [10.262, 1.124, 17.274]]}, "structure_after_r2SCAN": {"cell_angstrom": [10.5, 10.5, 29.0], "elements": "Si O O O O O O O O O Si Si O Si O O O O O Si O O Si Si Si O O Si O O O O O Si Si Si Si O O O Si O Si O O Si O Si O O O O O O O Si Si O O Si O Si Si O O Si O O O O O Si Hf Hf O Hf Hf O O O Hf O Hf O O O O O O O O O O O Hf Hf O O O O O O O O O O O Hf O O O Hf O Hf Hf O Hf O O Hf O Hf Hf O O Hf O O Hf O O Hf Hf O Hf O O O Hf O Hf O O Hf Ag Dy O O O Ag O Dy O O O Ag Dy Ag O Dy", "tags": "0100100000001111101000011001101000111101010101101010101100100110000111101112121222122222222111221122211212211212121112121222111221112121111212211111111111111111", "positions_angstrom": [[1.001, 0.464, 6.282], [0.838, 9.771, 10.265], [0.733, 9.462, 5.656], [10.414, 1.648, 5.941], [2.976, 9.453, 11.935], [9.079, 9.995, 8.619], [3.467, 5.588, 7.494], [7.79, 6.24, 5.294], [2.524, 7.428, 5.669], [0.857, 7.606, 7.607], [3.625, 1.691, 6.746], [9.263, 5.832, 5.877], [8.915, 5.495, 14.116], [4.601, 9.538, 11.735], [8.148, 9.368, 13.647], [9.794, 4.876, 11.735], [7.854, 6.637, 11.394], [1.061, 4.887, 7.844], [0.71, 0.09, 12.641], [0.24, 6.236, 8.237], [2.949, 3.075, 7.232], [9.174, 3.035, 7.974], [0.988, 7.881, 6.005], [8.999, 5.707, 10.612], [3.482, 2.687, 10.7], [4.939, 6.402, 5.346], [7.831, 2.153, 5.916], [8.872, 1.703, 11.129], [10.217, 6.469, 9.774], [4.55, 7.909, 7.426], [4.801, 2.006, 10.02], [6.599, 3.22, 7.974], [0.977, 0.293, 7.888], [2.572, 4.368, 8.107], [0.778, 8.982, 15.86], [10.488, 0.175, 9.168], [10.22, 5.653, 13.119], [7.515, 8.818, 10.384], [10.41, 6.859, 5.284], [5.486, 8.139, 11.997], [3.802, 6.824, 6.461], [7.754, 2.422, 10.204], [9.294, 2.764, 6.35], [8.118, 4.846, 9.587], [5.089, 1.95, 6.078], [6.599, 7.588, 10.937], [2.864, 3.849, 9.665], [7.906, 3.385, 8.951], [10.149, 1.497, 10.082], [3.947, 0.714, 7.979], [7.366, 7.521, 15.976], [9.305, 6.053, 7.501], [8.293, 0.265, 11.493], [6.349, 5.993, 7.456], [5.82, 2.849, 14.186], [4.445, 3.65, 13.66], [7.565, 9.588, 8.95], [6.233, 4.165, 5.519], [10.455, 7.197, 12.771], [6.339, 5.727, 5.849], [6.504, 0.295, 8.724], [4.988, 0.616, 9.21], [1.799, 0.004, 11.47], [2.498, 0.951, 5.834], [7.126, 8.416, 7.931], [6.422, 2.822, 6.387], [9.533, 4.225, 5.624], [8.804, 2.396, 12.588], [5.729, 6.998, 9.718], [4.606, 5.254, 13.736], [4.68, 9.826, 10.131], [5.906, 7.376, 8.161], [1.757, 2.88, 19.585], [6.632, 5.816, 18.49], [10.204, 10.201, 15.494], [8.706, 7.261, 23.193], [5.283, 8.694, 19.406], [1.702, 8.516, 21.609], [3.484, 1.955, 19.667], [1.706, 0.541, 21.804], [3.455, 9.928, 22.093], [5.205, 8.516, 21.611], [8.326, 9.237, 15.558], [-0.042, 6.112, 23.617], [3.455, 3.305, 23.564], [8.705, 5.789, 21.807], [-0.045, 8.551, 23.566], [5.204, 3.265, 21.608], [6.951, 3.304, 23.563], [6.955, 8.554, 23.568], [3.456, 0.865, 23.617], [1.198, 9.343, 17.426], [6.957, 7.428, 19.64], [1.819, 6.886, 18.811], [3.456, 4.676, 22.092], [-0.045, 9.926, 22.095], [5.11, 4.452, 17.76], [3.451, 9.478, 19.889], [-0.044, 3.303, 23.562], [6.954, 0.864, 23.622], [1.706, 3.266, 21.608], [7.007, 9.966, 19.839], [0.132, 4.397, 19.947], [3.456, 6.114, 23.62], [0.96, 4.922, 13.873], [8.704, 8.516, 21.611], [5.207, 0.54, 21.803], [1.698, 4.155, 15.558], [2.863, 5.725, 16.174], [5.204, 5.79, 21.804], [8.63, 9.703, 17.736], [6.955, 9.926, 22.097], [3.244, 3.137, 14.673], [1.707, 7.261, 23.191], [4.996, 3.166, 19.532], [5.46, 9.603, 17.718], [6.917, 0.416, 17.822], [8.704, 0.54, 21.808], [0.861, 2.355, 15.887], [5.206, 2.011, 23.191], [4.824, 6.956, 18.468], [8.705, 2.012, 23.192], [5.205, 7.261, 23.193], [6.954, 6.115, 23.617], [3.514, 4.584, 19.92], [1.681, 8.852, 19.29], [7.053, 0.304, 15.687], [-0.044, 0.864, 23.618], [1.706, 2.013, 23.191], [9.188, 6.819, 18.466], [-0.09, 9.372, 19.97], [0.281, 5.59, 18.467], [6.954, 4.677, 22.092], [0.68, 1.423, 19.058], [-0.044, 4.677, 22.092], [5.752, 1.994, 18.086], [6.71, 4.514, 19.898], [10.437, 5.036, 16.592], [8.628, 8.56, 19.44], [1.708, 5.791, 21.801], [8.894, 6.135, 15.914], [3.451, 8.555, 23.563], [8.704, 3.266, 21.609], [3.408, 5.6, 18.021], [2.361, 0.73, 14.49], [6.535, 3.144, 16.347], [5.223, 0.178, 12.646], [10.105, 7.795, 15.841], [3.958, 3.284, 12.119], [10.244, 2.248, 14.078], [2.031, 8.89, 14.907], [9.652, 9.076, 12.125], [1.881, 4.123, 17.922], [2.428, 1.43, 10.952], [8.206, 2.019, 17.242], [5.889, 6.509, 14.768], [7.052, 0.911, 13.378], [3.07, 7.061, 14.133], [7.595, 4.955, 16.933], [10.182, 1.141, 17.234]]}, "notes_on_the_results": {"known_limit": "Where our DFT code holds a lanthanide's 4f shell in the core, it uses pslibrary's PAW files with an added f projector. That projector was set by agreement with VASP, so a repeat in VASP isn't wholly independent. "}, "run_times": ["melt and quench of 2 cells with the learned potential PET-MAD, 64 runs (160 atoms): 2,062 to 4,887 s each on 4 vCPUs (AMD EPYC, Intel Xeon).", "r²SCAN relaxation in our DFT code, 120 runs (160 atoms): 135 to 909 s each on 16 vCPUs (AMD EPYC, Intel Xeon).", "HSE06 single point in our DFT code, 3 runs (160 atoms): 547 to 818 s each on 16 vCPUs (AMD EPYC)."]}